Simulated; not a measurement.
{"formula": "CaGa4", "space_group": "C2/m", "property": "orbital make-up of the electronic states", "method": {"name": "r²SCAN, with Löwdin's projections of the states", "program": "our DFT code", "known_error": "In our tests on 61 crystals, our DFT code and VASP agreed within 0.05 eV on a centre and 1 point on a share nine times in ten, but another choice of orbitals often changes a share by 10 to 60% of itself, and typically moves a centre by 0.1 eV, or by 0.3 for an early metal's d and 0.7 for a metal's p."}, "notes": ["Our DFT code projects the states on free atoms' orbitals, made orthogonal by Löwdin's method, and our own script averages over energy, so counts and shares are approximate.", "A shell's centre is the mean energy of the middle 80% of its filled states, over all its element's atoms, and its marks are the means around their 10% and 90% points. Its count includes its share of the bonds, so a formally empty shell has one too.", "Energies are from the Fermi level, and states are counted down to −17 eV. A shell may have gaps between its marks, so its centre is a mean and needn't be a level. Weight in a distant band can pull a mark far out, and the centre too.", "Densities of states are of both spins, and are converged to about 5%, except beside narrow peaks and in dips. Those at the Fermi level are averaged over about 0.1 eV, so beside a steep edge they take in its tail.", "The rest of the states lies in shells that aren't named, such as most elements' outer s, or in no orbital, as between the atoms. Most metals' empty p shells aren't projected on, so their neighbours' counts and shares take in part of that weight.", "The empty d shell of Ca is projected on for the shares, and not for the counts.", "The d shell of Ca is wide enough to take in part of the neighbours' states, so its weight at the Fermi level can be too high."], "structure": {"cell": {"a": 6.147, "b": 6.092, "c": 6.07, "beta": 119.13}, "sites": [["Ca", "2a", 0, 0, 0], ["Ga", "4h", 0, 0.2313, 0.5], ["Ga", "4i", 0.4049, 0, 0.7689]], "relaxed_in": "r²SCAN", "starting_structure": "a calculated one from the Materials Project"}, "values": {"filled_shells": {"Ga 4s": {"electrons_per_atom": 1.1, "centre_eV": -6.97, "lower_mark_eV": -10.6, "upper_mark_eV": -2.4}, "Ga 4p": {"electrons_per_atom": 2.3, "centre_eV": -3.84, "lower_mark_eV": -8.8, "upper_mark_eV": -1.0}}, "states_at_the_fermi_level_per_eV_per_atom": 0.15, "mean_states_per_eV_per_atom_in_ranges_from_the_fermi_level": {"−1.5 to 0 eV": 0.26, "−0.3 to 0 eV": 0.12, "0 to 0.3 eV": 0.18, "0 to 1.5 eV": 0.4}, "shares_at_the_fermi_level_percent": {"Ga 4p": 63, "Ga 4s": 18, "Ca 3d": 15, "the rest": 4}, "states_at_the_fermi_level_per_eV_per_atom_of_its_element": {"Ca 3d": 0.12, "Ga 4s": 0.035, "Ga 4p": 0.12}}, "ground_state": {"method": "r²SCAN", "program": "our DFT code", "energy_above_hull_meV_per_atom": 0, "magnetic_order": "none"}, "notes_on_the_results": {"notes": ["Within 1.5 eV of the Fermi level the density of states, per eV and atom and averaged over about 0.1 eV, is highest (0.58) at +0.85 eV. Within 1.5 eV of the Fermi level it is lowest (0.12) at −0.20 eV."]}, "run_times": {"this_property": ["Our DFT code, r²SCAN single point with density of states, 2 runs (5 atoms, 567 k-points, 3,328-point k-mesh for the density of states): 10 to 11 s each on 16 vCPUs (AMD EPYC).", "Of these, the runs added for the analysis of the shells used 2.9 vCPU-minutes.", "Of these, the runs added for the analysis of the Fermi level used 2.7 vCPU-minutes."]}}